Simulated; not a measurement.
{"property": "adsorption energy", "adsorbate": "CpH", "adsorbate_name": "cyclopentadiene", "adsorbate_formula": "C5H6", "surface": "Ru(0001), with a full layer of H in fcc hollows", "series": ["Adsorption of CpH on Ru(0001), changing how the surface is ended"], "definition": "The energy of the slab with one adsorbate, less those of the relaxed clean slab and the free adsorbate, so that a negative one means binding. It has no zero-point, thermal or spin–orbit term.", "method": "Plane-wave PAW DFT, with a dipole correction and Gaussian smearing of 0.2 eV, extrapolated to none. r²SCAN+rVV10 relaxed the slabs at a cutoff of 570 eV with a shifted 2×2 mesh, and their energies are single points with a shifted 3×3 mesh. rev-vdW-DF2 and vdW-DF2 each relaxed the lowest structure and its references again, with no search of its own (so a looser form may be lower in it) and with the slab scaled to its own lattice, at 510 eV (570 for vdW-DF2). The free adsorbate is in a box, at Γ with 0.01 eV of smearing, relaxed from a conformer that the learned potential OrbMol chose. The DFT code's cutoffs are the middle of a smooth edge, and its single points have its search for lower electronic states. The slab's runs have no spin.", "slab": "The slab was cut from the bulk crystal, with 4 atomic layers. The lowest 2 are held at the bulk's places. Its cell has 64 Ru and 16 H, and one adsorbate on one side, which is 0.99 per nm².", "search": "The learned potential PET-MAD with D3 and another learned potential proposed poses from 240 starts and 60 further moves. DFT took a few steps in 10 trials, and went on to relax 6. The search was for the whole molecule, and didn't look for its reactions, whose products may lie much lower. Starts were put in contact, so a barrier may lie between the gas and a structure here.", "known_errors": "This sort of face wasn't checked against measurements. On others r²SCAN+rVV10 mostly bound small adsorbates too strongly, with mean errors of 23% for atoms, radicals and CO on bare metals, 31% for other molecules there and 41% on bare conducting compounds. Against the RPA on its own structures, on Cu, Ru, Mo and TiN, r²SCAN+rVV10 bound molecules more strongly by 0.42 eV on average (44%, in 38 cases), and atoms and radicals by 0.45 eV (12%, in 17). rev-vdW-DF2 did so by 21% and 13%. In 70 random cases, two searches that were at least as thorough as this one differed by over 0.05 eV in five (by up to 1.2 eV, or about 50%), and in a sixth only one of them found a minimum with the molecule whole. So a lower structure is missed in a few per cent or more. In 25 cases, 1.3 to 2 times the area moved the energy by 0.02 eV on average (1%), and 0.19 at most. On ten metallic faces two more held layers moved CO's and O's energies by 0.06 eV on average (2%), and by 0.13 at most.", "adsorption_energy_eV": {"r²SCAN+rVV10": -0.53, "rev-vdW-DF2": -0.45, "vdW-DF2": -0.41}, "agreement": "The 3 functionals agree on the sign. They span 0.12 eV, or 23% of r²SCAN+rVV10's value.", "log10_of_the_desorption_rate_per_s": {"about": "Only an estimate, which takes the binding energy for the barrier. Its prefactor of 1e16 per second is assumed, and could be off by two or three powers of ten. Each 0.1 eV of error in the energy is about another, and r²SCAN+rVV10 mostly binds too strongly, so the true rate is probably higher, and may lie outside the range. A reaction may come first.", "150 °C": {"r²SCAN+rVV10": 10, "range_over_the_functionals": [10, 11]}, "300 °C": {"r²SCAN+rVV10": 11, "range_over_the_functionals": [11, 12]}}, "in_r²SCAN+rVV10": {"geometry": {"about": "A bond here is a distance within 0.4 Å of the sum of two covalent radii, or 0.3 Å with H.", "binding": "No atom of it is within bonding distance of the surface, and it has no ordinary hydrogen bond.", "pair_that_comes_nearest_to_a_bond_ang": {"adsorbate H to surface Ru": 3.03}, "height_of_its_lowest_C_over_the_outermost_Ru_ang": 3.64, "largest_move_in_the_slab_but_for_H_ang": {"Ru": 0.01}, "shortest_distance_to_its_periodic_images_ang": 6.38}, "parts_of_the_energy_eV": {"straining_the_slab": 0.0, "straining_the_adsorbate": 0.0, "between_its_periodic_images_without_the_slab": 0.0, "joining_the_two_in_those_shapes": -0.53}, "rVV10's_term_within_the_whole_eV": -0.37, "bader_charges_e": {"net_on_the_adsorbate's_atoms": 0.06}, "dipole_of_the_free_adsorbate_debye": 0.54, "work_function_clean_and_covered_eV": [5.08, 4.71], "d_band_centre_of_the_clean_site_from_the_fermi_level_eV": {"Ru": -1.82}, "other_relaxed_structures": [{"binding": "1 of its C is bonded to 1 H of the surface; 1 of its C is bonded to 1 Ru of the surface. Within the slab 2 Ru–H bonds opened.", "closest_bonds": ["adsorbate C (which had bonds to 2 C and 1 H) to surface H (which had bonds to 3 Ru), 1.10 Å", "adsorbate C (which had bonds to 2 C and 1 H) to surface Ru (which had 3 H among its neighbours), 2.31 Å"], "energy_from_the_same_zero_eV": -0.25}, {"binding": "It has become C5H7 (with H from the slab, bonded to the surface's Ru). Within the slab 3 Ru–H bonds opened.", "energy_from_the_same_zero_eV": -0.36}], "structure": {"about": "In Å, from the slab's nearest atom, with z along the outward normal.", "cell_ang": [[10.788, 0.0, 0.0], [-5.394, 9.343, 0.0], [0.0, 0.0, 28.0]], "adsorbate": ["C -1.65 1.65 2.62", "C -0.77 0.63 2.71", "C 0.62 1.19 2.80", "C 0.40 2.66 2.72", "C -0.92 2.91 2.62", "H -2.72 1.56 2.54", "H -1.00 -0.43 2.73", "H 1.11 0.90 3.74", "H 1.27 0.81 2.00", "H 1.20 3.40 2.74", "H -1.38 3.89 2.55"], "nearest_atoms_of_the_slab": ["H 0.00 0.00 0.00", "H 1.35 2.33 0.00", "H 2.69 0.00 0.01", "H -1.37 2.35 -0.02", "H -4.05 2.34 0.01", "H -2.70 4.67 0.01", "H -2.73 -0.01 0.01", "H -0.01 4.70 0.01", "Ru 1.34 0.78 -1.03", "H -1.36 -2.33 0.01", "H 2.68 4.67 0.01", "H 1.34 -2.33 0.01", "H 4.03 2.34 0.01", "Ru -1.36 0.78 -1.02", "Ru -0.01 3.12 -1.02", "Ru -4.06 0.78 -1.03", "Ru -2.71 3.12 -1.03"]}}, "as_the_other_functionals_relaxed_it": {"rev-vdW-DF2": {"lattice_longer_by_percent": 0.5, "distance_from_its_H_to_Ru_ang": 3.07}, "vdW-DF2": {"lattice_longer_by_percent": 3.6, "distance_from_its_H_to_Ru_ang": 3.28}}, "orbital_levels_from_the_vacuum_eV": {"about": "An empty level within 1.2 eV of the vacuum is left out.", "r²SCAN+rVV10": {"free_adsorbate": {"highest_filled": -5.47, "lowest_empty": -1.32}}}, "runs_below": "They are those on the slab with its adsorbate, and any that ran out of memory. The references' had like inputs, and are left out with their warnings. The first steps were stopped after six on purpose, which the DFT code can call a failure.", "run_times": ["relaxations with a learned potential, and not DFT (91 atoms): 33 s on one shared H100.", "search for poses with the learned potential PET-MAD-S 1.6.0 and D3 (91 atoms): 1,471 s on 16 vCPUs (AMD EPYC).", "r²SCAN+rVV10 first steps from several poses in the DFT code, 3 runs (91 atoms): 750 to 1,553 s each on 8 vCPUs (AMD EPYC).", "r²SCAN+rVV10 relaxation, 5 runs (91 atoms): 118 to 1,757 s each on 8 vCPUs (AMD EPYC, Intel Xeon).", "r²SCAN+rVV10 single point, 4 runs (91 atoms): 356 to 685 s each on 8 vCPUs (AMD EPYC, Intel Xeon).", "rev-vdW-DF2 relaxation (91 atoms): 471 s on 8 vCPUs (AMD EPYC).", "rev-vdW-DF2 single point (91 atoms): 150 s on 8 vCPUs (AMD EPYC).", "vdW-DF2 relaxation (91 atoms): 540 s on 8 vCPUs (AMD EPYC).", "vdW-DF2 single point (91 atoms): 120 s on 8 vCPUs (AMD EPYC)."]}